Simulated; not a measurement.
{"film": "organosilicate glass (SiCOH) with one methyl group to each Si", "guest": "Sr", "charge": "+2", "method": "Plane-wave PAW DFT in our DFT code, at Γ, in fixed periodic cells with one added atom of the guest. Many starts were proposed by a learned potential, and r²SCAN found every structure here, with a cutoff of 330 eV, coarse grids and a held total spin. Energies are single points at those structures, with a free spin and the program's search for lower electronic states, in r²SCAN, r²SCAN+rVV10 and PBEsol at 570 eV, and in HSE06 and DD-PBE0 at 510 eV. (The cutoffs are smooth, and the program's warnings quote their upper ends, 10% higher.) Another method may prefer another site, spin or path than r²SCAN's. DD-PBE0 is PBE0 with 1/ε∞ of exact exchange, here 0.47. A full shell with a wide gap was tested for a magnetic state only in r²SCAN. There is no spin–orbit coupling, and no thermal or zero-point term. A cell's highest filled and lowest empty Kohn–Sham levels are given where they lie at the guest, shifted for its images, which can put them outside the gap.", "cells": "The film is modelled by 5 periodic cells, with no surface, which were chosen from 12 for a low energy and a wide gap. Each was built from chosen groups, with no dangling bond, by Wooten, Winer and Weaire's bond switching on our own rough springs, at a chosen 1.3 g/cm³, so its chemistry is assumed, and a deposited film has more defects. The learned potential PET-MAD-S 1.6 then relaxed each, with or without a brief anneal, and kept whichever of 70 or more local disturbances lowered it, and r²SCAN+rVV10 relaxed it to zero stress. This record uses 3 of them.", "check_against_measurements": "This film and charge haven't been checked. In the method's main check, which it missed, singly charged ions' barriers in SiO₂ and As₂Se₃ were about a quarter too low. Six looser comparisons were from 56% too low to 31% too high, and four disputed or doubtful measurements were missed by factors of 2 to 9.", "known_errors": "Cells' barriers scatter by a median 21% of their mean. A missed chain leaves a barrier too high, and a missed site too low. Searched twice as hard from another seed, 11 barriers under 2.8 eV moved by a mean of 7% (37% at worst). Higher ones are usually too high: 11 moved by a mean of 12% (39% at worst), mostly downwards. The RPA, at r²SCAN's structures, differed from 113 full shells' barriers by a mean of 4%, and VASP's r²SCAN from 14 barriers by 1%. In cells four times as large, 9 barriers at charge +1 moved by a mean of 1.4%, and 3 other saddles weren't found again. Real films have rarer and deeper traps, and other defects, than a few small cells do.", "film_alone": {"atoms_in_a_cell": {"Si": 22, "C": 22, "O": 33, "H": 66}, "density_g_per_cm3": 1.5, "r²SCAN_permittivity_at_Γ_as_a_median_of_three_cells": {"static": 3.07, "optical": 2.14}, "gap_at_Γ_eV": {"r²SCAN": 6.06, "r²SCAN+rVV10": 5.91, "PBEsol": 5.47, "HSE06": 6.88, "DD-PBE0": 9.55}}, "definitions": "A cell's barrier is the highest top on the lowest chain of hops found that takes the guest from its lowest site to a site at least 10 Å away, and counts from the lowest site. The search, in r²SCAN, pulled the guest from the low sites in many directions, ran elastic bands between some of them, converged the saddles that mattered, and relaxed to both sides of each. The other methods were run only at the first site and r²SCAN's one or two highest tops, so they can miss their own highest. It's that atom's own barrier, with no field and no other defect. The charge is the whole cell's, and the barrier has no correction for its images. The film's strain energy is that of its atoms as they stand, with the guest taken away, over the untouched film. Its lasting change compares the last site with the first, each emptied and relaxed. Two of the film's atoms count as bonded up to 0.33 Å over their covalent radii's sum, unless both are Si, Ge, B or P and they share two or more N, O or C neighbours. A bond is listed as broken or made only if their distance also changes by over 0.5 Å, and a metal's contacts with metals, Si or Ge aren't listed.", "this_charge's_mean_energy_over_the_stablest_at_mid-gap_eV": {"r²SCAN": 0.0, "HSE06": 0.0}, "mean_barrier_eV": {"r²SCAN": 1.57, "r²SCAN+rVV10": 1.58, "PBEsol": 1.62, "HSE06": 1.61, "DD-PBE0": 1.68}, "methods_spread_percent_of_r²SCAN's": 7, "methods_agree_on_the_cells'_order": true, "rates": {"about": "log₁₀ of the rate a second of such a move, from each method's mean barrier, with an assumed prefactor of 10¹³ a second, no field, and the film and the charge unchanged. An error of 0.2 eV is 1.5 powers of ten at 400 °C.", "100 °C": {"r²SCAN": -8.2, "r²SCAN+rVV10": -8.3, "PBEsol": -8.9, "HSE06": -8.7, "DD-PBE0": -9.7, "r²SCAN's_slowest_and_fastest_cells": [-14.9, -4.7]}, "400 °C": {"r²SCAN": 1.2, "r²SCAN+rVV10": 1.2, "PBEsol": 0.9, "HSE06": 0.9, "DD-PBE0": 0.4, "r²SCAN's_slowest_and_fastest_cells": [-2.5, 3.2]}}, "by_cell": {"cell 1": {"search": "66 pulls and 2 bands met 63 sites and 9 converged saddles, in 5,022 force calls, of which the last 3,957 gained little or nothing.", "barrier_eV": {"r²SCAN": 2.07, "r²SCAN+rVV10": 2.1, "PBEsol": 2.08, "HSE06": 2.05, "DD-PBE0": 2.05}, "r²SCAN": {"lowest_site": {"film's_bonds_changed": "none", "neighbours_Å": "O 2.50, O 2.55, O 2.58, O 2.59, O 2.62, O 2.69, O 2.73, O 2.96, O 3.08", "guest's_Bader_charge_e": 1.69, "cell's_moment_μB": 0, "film's_strain_energy_eV": 1.46, "atoms_within_3.6_Å_of_the_guest_xyz": "O -1.61 -0.08 1.91; O 0.81 0.52 2.37; O 2.25 0.35 -1.22; O -1.01 -1.44 -1.91; O 0.31 1.85 -1.83; O 2.12 -1.62 0.37; O -2.05 0.85 -1.60; O -0.05 -2.89 0.64; Si -2.48 -0.73 -1.67; O -2.89 -1.05 -0.13; Si 3.14 -0.41 -0.07; Si -0.67 0.52 3.13; Si 1.94 1.73 -2.07; Si 1.41 -3.02 -0.12; Si -1.26 2.11 -2.30; Si -2.83 -1.13 1.50; O 3.17 0.59 1.21; O 1.15 -2.86 -1.72"}, "highest_top": {"distance_from_the_lowest_site_Å": 8.9, "film's_bonds_changed_since_then": "none", "neighbours_Å": "O 2.42, O 2.45, H 2.49, H 2.57, H 2.57, H 2.57, H 2.59, H 2.61, H 2.65", "guest's_Bader_charge_e": 1.68, "cell's_moment_μB": 0, "lowest_empty_level": {"over_the_film's_valence_edge_eV": 3.23, "share_on_the_guest": 0.24}, "film's_strain_energy_eV": 1.3, "atoms_within_3.6_Å_of_the_guest_xyz": "O -1.74 1.69 0.01; O -2.32 -0.75 -0.15; H 1.00 0.61 2.19; H 0.62 1.33 -2.11; H 1.82 -1.52 0.99; H 0.16 -2.32 1.08; H 2.05 1.32 0.87; H 2.12 0.49 -1.43; H 0.17 -1.41 -2.24; C 1.60 1.46 1.86; C 1.70 1.36 -1.96; C 1.20 -2.31 1.44; Si -2.87 0.64 0.59; H -1.71 0.17 2.74; H -0.65 -0.10 -3.23; H 1.98 2.26 -1.42; C -0.22 -1.11 -3.23; O -0.02 3.48 0.70"}, "hops": [{"top_eV": 0.86, "top_is": "the highest point of a pull or a band, as no saddle converged", "neighbours_at_the_top_Å": "O 2.52, O 2.61, H 2.65, H 2.67, H 2.68, O 2.74, O 2.80, O 2.90, O 3.04", "next_site_eV": 0.66, "neighbours_there_Å": "O 2.55, O 2.56, O 2.56, O 2.57, H 2.62, H 2.68, H 2.71, O 2.72, O 2.74", "guest_moves_Å": 4.4, "film's_largest_move_Å": 1.9, "lesser_sites_passed": 1}, {"top_eV": 1.13, "top_is": "the highest point of a pull or a band, as no saddle converged", "neighbours_at_the_top_Å": "H 2.48, O 2.50, O 2.51, O 2.53, O 2.53, H 2.59, O 2.75, O 2.82", "next_site_eV": 0.64, "neighbours_there_Å": "O 2.54, O 2.54, O 2.58, O 2.61, O 2.65, H 2.70, O 2.79, O 3.16", "guest_moves_Å": 2.7, "film's_largest_move_Å": 2.2}, {"top_eV": 1.67, "neighbours_at_the_top_Å": "O 2.45, H 2.52, O 2.56, H 2.69, H 2.73, H 2.84", "next_site_eV": 1.37, "neighbours_there_Å": "O 2.49, O 2.53, H 2.60, O 2.73, H 2.73, H 2.78", "guest_moves_Å": 3.4, "film's_largest_move_Å": 1.8, "lesser_sites_passed": 1}, {"top_eV": 1.88, "top_is": "the highest point of a pull or a band, as no saddle converged", "neighbours_at_the_top_Å": "O 2.50, H 2.55, O 2.56, H 2.63, H 2.64, H 2.68, H 2.74, H 2.86", "next_site_eV": 1.19, "neighbours_there_Å": "O 2.49, O 2.52, O 2.61, H 2.63, H 2.66, H 2.72, H 2.72, H 2.79", "guest_moves_Å": 1.2, "film's_largest_move_Å": 2.1}, {"top_eV": 2.07, "top_is": "the highest point of a pull or a band, as no saddle converged", "neighbours_at_the_top_Å": "O 2.42, O 2.45, H 2.49, H 2.57, H 2.57, H 2.57, H 2.59, H 2.61, H 2.65", "next_site_eV": 1.81, "neighbours_there_Å": "O 2.49, O 2.55, H 2.56, H 2.67, H 2.71, O 2.75, H 2.75, O 2.90", "guest_moves_Å": 2.4, "film's_largest_move_Å": 2.3}], "film's_bonds_changed_at_the_end": "none", "lasting_change_in_the_film_eV": 0.0}}, "cell 2": {"search": "110 pulls and 3 bands met 94 sites and 11 converged saddles, in 7,148 force calls, of which the last 4,177 gained little or nothing.", "barrier_eV": {"r²SCAN": 1.31, "r²SCAN+rVV10": 1.31, "PBEsol": 1.37, "HSE06": 1.39, "DD-PBE0": 1.47}, "r²SCAN": {"lowest_site": {"film's_bonds_changed": "none", "neighbours_Å": "O 2.54, O 2.54, O 2.57, O 2.62, O 2.62, H 2.68, H 2.76, H 2.81", "guest's_Bader_charge_e": 1.71, "cell's_moment_μB": 0, "film's_strain_energy_eV": 1.63, "atoms_within_3.6_Å_of_the_guest_xyz": "O -0.23 1.68 -1.89; O 1.65 -1.59 1.09; O -1.09 -1.35 -1.90; O 2.55 0.01 -0.63; O -2.53 -0.67 0.04; H -1.25 2.04 1.22; H 0.43 2.60 0.82; H -0.86 -0.36 2.65; C -0.64 2.76 0.65; H 0.68 0.51 2.99; C 0.13 -0.43 3.13; Si -2.42 -1.89 -1.07; Si 2.89 -1.49 -0.01; Si -1.07 2.91 -1.15; Si 1.11 -1.93 2.64; O 0.62 -0.15 -3.45; Si 0.81 1.44 -3.17"}, "highest_top": {"distance_from_the_lowest_site_Å": 9.7, "film's_bonds_changed_since_then": "none", "neighbours_Å": "O 2.44, O 2.55, H 2.65, H 2.65, H 2.66, H 2.74, H 2.77, H 2.85", "guest's_Bader_charge_e": 1.72, "cell's_moment_μB": 0, "lowest_empty_level": {"over_the_film's_valence_edge_eV": 3.02, "share_on_the_guest": 0.3}, "film's_strain_energy_eV": 1.2, "atoms_within_3.6_Å_of_the_guest_xyz": "O -1.89 -1.08 1.11; O -0.12 -0.18 2.54; H -1.30 1.05 -2.05; H 0.08 2.13 -1.58; H -1.28 -2.19 -0.82; H 2.41 1.17 -0.58; H -0.63 -1.38 -2.32; H 1.01 -2.47 0.98; C -0.64 -2.28 -1.70; C -0.99 2.07 -1.80; H 0.38 -2.55 -1.41; Si -0.93 -1.61 2.36; H -1.59 2.45 -0.97; C 0.25 -2.86 1.66; O 2.36 0.53 2.52; H -2.20 1.62 2.20; H -3.30 0.78 -0.97; H -2.98 -0.79 -1.77; H 2.42 -1.68 -2.02; Si 0.99 0.75 3.37"}, "hops": [{"top_eV": 1.02, "top_is": "the highest point of a pull or a band, as no saddle converged", "neighbours_at_the_top_Å": "O 2.47, O 2.48, H 2.51, H 2.59, H 2.59, H 2.72, O 2.86, O 2.91, O 2.98", "next_site_eV": 0.39, "neighbours_there_Å": "O 2.54, H 2.59, O 2.67, O 2.68, O 2.73, H 2.76, H 2.79, H 2.80, H 2.81", "guest_moves_Å": 3.3, "film's_largest_move_Å": 2.7, "lesser_sites_passed": 1}, {"top_eV": 1.05, "top_is": "the highest point of a pull or a band, as no saddle converged", "neighbours_at_the_top_Å": "O 2.46, O 2.47, H 2.58, H 2.66, H 2.67, O 2.67, H 2.70, O 2.95, O 3.12", "next_site_eV": 0.4, "neighbours_there_Å": "O 2.54, H 2.60, O 2.67, O 2.68, O 2.73, H 2.75, H 2.80, H 2.81, H 2.83", "guest_moves_Å": 0.0, "film's_largest_move_Å": 0.9}, {"top_eV": 0.94, "neighbours_at_the_top_Å": "O 2.51, O 2.55, O 2.59, O 2.61, H 2.62, H 2.63", "next_site_eV": 0.44, "neighbours_there_Å": "O 2.50, O 2.51, H 2.52, O 2.55, H 2.63, H 2.67, O 2.79, O 2.83, H 2.85", "guest_moves_Å": 3.8, "film's_largest_move_Å": 1.5}, {"top_eV": 1.24, "neighbours_at_the_top_Å": "O 2.47, O 2.47, H 2.56, H 2.62, H 2.64, H 2.74, H 2.74", "next_site_eV": 0.97, "neighbours_there_Å": "O 2.47, O 2.54, H 2.55, H 2.67, H 2.71, H 2.74, H 2.76, H 2.80, H 2.84", "guest_moves_Å": 2.4, "film's_largest_move_Å": 1.5}, {"top_eV": 1.11, "top_is": "the highest point of a pull or a band, as no saddle converged", "neighbours_at_the_top_Å": "H 2.64, O 2.67, H 2.71, H 2.72, H 2.73, H 2.84, H 2.85, O 2.93, O 3.09", "next_site_eV": 0.88, "neighbours_there_Å": "H 2.69, O 2.71, H 2.71, O 2.72, H 2.73, O 2.83, H 2.85", "guest_moves_Å": 1.2, "film's_largest_move_Å": 1.1}, {"top_eV": 1.31, "top_is": "the highest point of a pull or a band, as no saddle converged", "neighbours_at_the_top_Å": "O 2.44, O 2.55, H 2.65, H 2.65, H 2.66, H 2.74, H 2.77, H 2.85", "next_site_eV": 1.2, "neighbours_there_Å": "O 2.46, H 2.54, O 2.55, H 2.57, H 2.58, H 2.69", "guest_moves_Å": 1.7, "film's_largest_move_Å": 2.4}], "film's_bonds_changed_at_the_end": "none", "lasting_change_in_the_film_eV": -0.04}}, "cell 3": {"search": "85 pulls and 2 bands met 50 sites and 11 converged saddles, in 5,260 force calls, of which the last 3,971 gained little or nothing.", "barrier_eV": {"r²SCAN": 1.34, "r²SCAN+rVV10": 1.34, "PBEsol": 1.41, "HSE06": 1.39, "DD-PBE0": 1.51}, "r²SCAN": {"lowest_site": {"film's_bonds_changed": "none", "neighbours_Å": "O 2.52, O 2.53, O 2.57, O 2.58, O 2.66, H 2.68, O 2.70, H 2.71", "guest's_Bader_charge_e": 1.7, "cell's_moment_μB": 0, "film's_strain_energy_eV": 1.44, "atoms_within_3.6_Å_of_the_guest_xyz": "O -1.33 0.00 -2.14; O -0.27 2.09 1.39; O 1.99 1.54 0.55; O 0.57 -1.66 -1.90; O 2.49 -0.49 -0.80; H -1.36 -1.66 1.61; O -2.41 0.90 0.84; H 0.28 -1.32 2.34; H -1.07 2.73 -0.90; C -0.76 -1.59 2.53; Si -0.76 -1.39 -2.84; Si 1.31 2.48 1.72; Si -1.80 1.92 2.00; Si 3.16 0.98 -0.47; Si 2.23 -1.60 -1.99"}, "highest_top": {"distance_from_the_lowest_site_Å": 2.9, "film's_bonds_changed_since_then": "none", "neighbours_Å": "O 2.43, H 2.70, H 2.72, O 2.78, H 2.85, H 2.85, H 2.85, O 3.08", "guest's_Bader_charge_e": 1.74, "cell's_moment_μB": 0, "lowest_empty_level": {"over_the_film's_valence_edge_eV": 3.11, "share_on_the_guest": 0.3}, "film's_strain_energy_eV": 1.34, "atoms_within_3.6_Å_of_the_guest_xyz": "O -0.63 2.28 0.56; H -1.88 0.49 -1.88; H 2.40 0.61 1.13; O 0.66 1.38 -2.32; H -2.80 0.40 -0.32; H -0.61 -2.78 0.16; H 1.94 -0.98 1.85; H 0.91 -1.80 -2.09; C -2.48 1.05 -1.15; C 2.18 0.06 2.05; O -0.43 0.05 3.05; H -1.94 -2.31 -0.97; Si -1.75 2.68 -0.62; C 0.80 -1.31 -3.07; C -1.59 -3.06 -0.25; Si 0.97 0.89 3.23; H -0.27 -1.25 -3.31; Si 1.66 0.33 -3.16"}, "hops": [{"top_eV": 1.34, "neighbours_at_the_top_Å": "O 2.43, H 2.70, H 2.72, O 2.78, H 2.85, H 2.85, H 2.85, O 3.08", "next_site_eV": 0.51, "neighbours_there_Å": "O 2.54, O 2.59, O 2.64, O 2.71, H 2.74, O 3.12", "guest_moves_Å": 5.3, "film's_largest_move_Å": 2.7}, {"top_eV": 0.93, "neighbours_at_the_top_Å": "O 2.44, O 2.58, H 2.65, H 2.70, H 2.71, O 2.73, O 3.12", "next_site_eV": 0.77, "neighbours_there_Å": "O 2.49, O 2.50, O 2.54, H 2.66, H 2.67, H 2.69", "guest_moves_Å": 2.3, "film's_largest_move_Å": 0.8}, {"top_eV": 1.08, "neighbours_at_the_top_Å": "O 2.53, O 2.63, H 2.68, H 2.71, H 2.72, O 2.72, H 2.81, O 2.90", "next_site_eV": 0.7, "neighbours_there_Å": "O 2.53, O 2.55, O 2.56, O 2.58, O 2.65, H 2.70, H 2.81, H 2.84", "guest_moves_Å": 3.9, "film's_largest_move_Å": 2.2, "lesser_sites_passed": 5}], "film's_bonds_changed_at_the_end": "none", "lasting_change_in_the_film_eV": 0.1}}}, "doubts": ["Some of these results are doubtful; see the notes after them."], "notes_on_the_results": {"doubts": ["The highest top in cell 1 is the highest point of a pull or a band, as no saddle converged, so it's rough, and more often too high than too low.", "The highest top in cell 2 is the highest point of a pull or a band, as no saddle converged, so it's rough, and more often too high than too low."]}, "run_times": ["further relaxations at one charge, in r²SCAN at the searches' cutoff, in our DFT code, 3 runs (144 atoms): 1,057 to 2,444 s each on 8 vCPUs (Intel Xeon).", "a stretch of the search for hops, in r²SCAN at the searches' cutoff, in our DFT code, 3 runs (144 atoms): 5,607 to 6,557 s each on 16 vCPUs (AMD EPYC, Intel Xeon).", "single points in r²SCAN, with the search for lower states, in our DFT code, 10 runs (143 to 144 atoms): 47 to 1,034 s each on 8 vCPUs (AMD EPYC, Intel Xeon).", "single points in r²SCAN, then r²SCAN+rVV10, then PBEsol, with the search for lower states, in our DFT code, 8 runs (144 atoms): 76 to 245 s each on 8 vCPUs (AMD EPYC, Intel Xeon).", "single points in HSE06, then DD-PBE0, with the search for lower states, in our DFT code, 8 runs (144 atoms): 14 to 18 s each on one H100.", "relaxations of the film with the guest taken out, in r²SCAN at the searches' cutoff, in our DFT code, 3 runs (143 atoms): 719 to 1,706 s each on 4 vCPUs (Intel Xeon)."]}